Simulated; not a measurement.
{"formula": "Mn5Rh", "space_group": "Cmmm", "property": "Bader charges", "method": {"name": "r²SCAN, with Bader's analysis of the density", "program": "our DFT code", "known_error": "In our tests on over 100 crystals, our DFT code's and VASP's mean charges of an element differed by 0.01 e in the median, and by about 0.3 e at most, in perchlorates, where our DFT code's match a calculation with all the electrons."}, "notes": ["Sites are numbered by element in the order of the structure's list, and are given only where an element's atoms differ by 0.05 e or more.", "A Bader charge is not an oxidation state: in a salt it's usually smaller, and in an alloy it also counts how the atoms share the space.", "Our own script averages the atoms' charges, and gives any maximum of the density on a bond between two like atoms of a non-metal or metalloid to those atoms.", "Electrons between the atoms, as in an electride, count as an atom's unless the density has a maximum there.", "The remaining notes are on the crystal's structure and ground state.", "A non-collinear magnetic order, of which none was calculated, may be lower.", "r²SCAN can give a metal moments that are too large, or that the real one lacks, and can choose the wrong order.", "r²SCAN's large moments on Mn made several metals' volumes over 5% too large in our tests."], "caution": "The crystal's structure or ground state is in some doubt; see the notes after the results.", "values": {"mean_charges_e": {"Mn": 0.24, "Rh": -1.21}, "charges_of_unlike_sites_e": {"Mn1": 0.39, "Mn2": 0.21, "Mn3": 0.2}, "mean_basin_volumes_Å3": {"Mn": 13.2, "Rh": 18.9}}, "structure": {"cell": {"a": 3.829, "b": 11.484, "c": 3.861}, "sites": [["Mn", "2a", 0, 0, 0], ["Mn", "4i", 0, 0.3381, 0], ["Mn", "4j", 0, 0.165, 0.5], ["Rh", "2c", 0.5, 0, 0.5]], "relaxed_in": "r²SCAN", "starting_structure": "a calculated one from the Alexandria database"}, "ground_state": {"method": "r²SCAN", "program": "our DFT code", "energy_above_hull_meV_per_atom": 22, "magnetic_order": "ferrimagnetic", "kind_of_order_is_decided_in_this_method": false}, "notes_on_the_results": {"notes": ["The remaining notes are on the crystal's structure and ground state.", "The magnetic order is undecided, since the lowest states are too close to rank with confidence."]}, "run_times": {"this_property": ["Our DFT code, r²SCAN single point with Bader charges (6 atoms, 972 k-points, spin-polarised): 92 s on 4 vCPUs (AMD EPYC)."]}}